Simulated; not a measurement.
{"formula": "VFe2Ni9", "space_group": "P4/mmm", "property": "relaxed structure and formation energy", "method": {"name": "r²SCAN", "program": "dft", "known_error": "On magnetic metals in our tests, it missed measured formation enthalpies by 0.08 eV per atom and volumes by 2% on average. Its competing phases and elements may have used any of our builds. Put on one zero, their energies agreed within 0.13 meV per atom in nine of ten, but about one magnetic run in fifty ended in another state."}, "notes": ["A learned potential took the relaxation's first steps, and DFT finished it. No distortion of lower symmetry was looked for, except any that an order of spins or orbitals brings, so the crystal may be unstable against one.", "The hull is built from a list of measured and predicted phases of these elements, in the same method. Most of those were relaxed by a learned potential and then loosely by DFT, which in a few left the potential's cell as it was.", "In our tests the cohesive energies of 22 transition metals missed by 0.4 eV per atom on average, and a compound carries its elements' errors in proportion.", "The states at the Fermi level are averaged over about 0.1 eV.", "A label such as Ni1 counts that element's sites, in the structure's order.", "The formation energy is relative to bcc V, ferromagnetic bcc Fe and ferromagnetic fcc Ni.", "Our list of phases has no other structure of this formula, so none was compared.", "r²SCAN puts the magnetic metals Cr, Fe and Co too low in energy beside many of their compounds, so one that has been made can seem unstable, most of all where that element is among its competing phases. In our tests, the formation energies of CoSb, Co₂P, Zr₂Co, HfCo₂, FeGe, FeSi and Cr₃Si lay about 0.1 to 0.2 eV per atom above measured ones, but those of Pt's alloys with Cr or Fe (CrPt₃, FePt, FePt₃ and Fe₃Pt) lay about as far below.", "r²SCAN can give a metal moments that are too large, or that the real one lacks, and can choose the wrong order."], "caution": "Some of these results are doubtful; see the notes after them.", "structure": {"cell": {"a": 3.514, "c": 10.557}, "sites": [["V", "1a", 0, 0, 0], ["Fe", "2g", 0, 0, 0.3351], ["Ni", "1c", 0.5, 0.5, 0], ["Ni", "2e", 0, 0.5, 0.5], ["Ni", "2h", 0.5, 0.5, 0.333], ["Ni", "4i", 0, 0.5, 0.1656]], "relaxed_in": "r²SCAN", "before_relaxation": {"source": "a calculated one from the Alexandria database", "space_group": "P4/mmm", "cell": {"a": 3.548, "c": 10.655}, "sites": [["V", "1a", 0, 0, 0], ["Fe", "2g", 0, 0, 0.3355], ["Ni", "1c", 0.5, 0.5, 0], ["Ni", "2e", 0, 0.5, 0.5], ["Ni", "2h", 0.5, 0.5, 0.3329], ["Ni", "4i", 0, 0.5, 0.1655]]}}, "values": {"formation_energy_eV_per_atom": -0.142, "energy_above_hull_meV_per_atom": 19, "cohesive_energy_eV_per_atom": 4.8, "band_gap_eV": 0.0, "states_at_fermi_level_per_eV_per_atom": 0.51, "unenhanced_sommerfeld_coefficient_mJ_per_K2_per_mol_of_atoms": 1.21, "density_g_per_cm3": 8.8, "volume_Å3_per_atom": 10.86, "magnetic_order": "antiferromagnetic", "kind_of_order_is_decided_in_this_method": false, "net_moment_μB_per_formula_unit": 0.0, "dimensions_of_bonding": 3, "is_polar": false, "nearest_neighbours_Å": {"Fe–Ni": 2.47, "Ni–Ni": 2.48, "V–Ni": 2.48}, "neighbours": {"V": "12 Ni at 2.48 Å [cuboctahedron]", "Fe": "12 Ni (4 at 2.47, 4 at 2.48 and 4 at 2.51 Å) [cuboctahedron]", "Ni1": "8 Ni at 2.48 Å and 4 V at 2.48 Å [cuboctahedron]", "Ni2": "4 Fe at 2.47 Å and 8 Ni (4 at 2.48 and 4 at 2.49 Å) [cuboctahedron]", "Ni3": "4 Fe at 2.48 Å and 8 Ni at 2.49 Å [cuboctahedron]", "Ni4": "2 V at 2.48 Å, 8 Ni (6 at 2.48 and 2 at 2.49 Å) and 2 Fe at 2.51 Å [cuboctahedron]"}, "shortest_distances_of_other_pairs_Å": {"Fe–Fe": 3.48, "V–V": 3.51, "V–Fe": 3.54}, "lowest_mixture_of_other_formulas": [{"formula": "FeNi3", "space_group": "Pm-3m", "share_of_atoms": 0.667, "formation_energy_eV_per_atom": -0.13, "structure_is_from": "the Materials Project"}, {"formula": "VNi3", "space_group": "I4/mmm", "share_of_atoms": 0.333, "formation_energy_eV_per_atom": -0.223, "structure_is_from": "the Materials Project"}], "energy_above_that_mixture_meV_per_atom": 19}, "notes_on_the_results": {"notes": ["The relaxed crystal is itself among the listed phases, one from Alexandria.", "The magnetic order is undecided, since the lowest states are too close to rank with confidence."]}, "run_times": {"relaxation_and_ground_state": ["The learned potential PET-OMat, first guess at the structure, which DFT may not use (12 atoms): 9 s on 4 vCPUs (AMD EPYC).", "r²SCAN single point, 5 runs (12 atoms): from 12 s (256 k-points, light settings) to 29 s (256 k-points, spin-polarised, light settings) on 4 vCPUs (AMD EPYC), summing to 1.8 min.", "r²SCAN single point, 13 runs (spin-polarised): from 12 s (24 atoms, 128 k-points, light settings) to 96 s (24 atoms, 392 k-points) on 16 vCPUs, summing to 5.1 min.", "r²SCAN relaxation, 2 runs (spin-polarised): 19 s (12 atoms, 288 k-points, 6 steps) and 68 s (24 atoms, 392 k-points, 5 steps) on 16 vCPUs (AMD EPYC).", "r²SCAN single point with band energies (24 atoms, 392 k-points, bands at 100 k-points, spin-polarised): 71 s on 16 vCPUs (AMD EPYC).", "Together these used 2.2 vCPU-hours."]}}